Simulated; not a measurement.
{"formula": "Cs2NbI4F2", "space_group": "I4/mmm", "property": "band gap", "method": {"name": "HSE06, without phonons or spin–orbit coupling", "program": "dft", "known_error": "In our one test on a magnet of a 4d or 5d metal HSE06's gap was about 2 eV wider than the measured one, and in 44 magnetic insulators of 3d metals it missed by 0.7 eV on average."}, "notes": ["Whether the gap is direct is judged in the zone of the magnetic cell, which is twice as large as the crystal's primitive cell and folds its bands.", "Spin–orbit coupling, which is left out, may narrow this gap.", "In our tests on 207 iodides, it took 0.2 eV off the gap in the median, and up to 0.5.", "Excitations within a partly filled d shell can absorb light far below this gap.", "An atomic sphere holds only a third to three quarters of a 4d or 5d ion's spin.", "The remaining notes are on the crystal's structure and ground state.", "r²SCAN+rVV10 can choose the wrong magnetic order, or give one to a crystal that really has none."], "structure": {"cell": {"a": 8.342, "c": 10.077}, "sites": [["Cs", "4d", 0, 0.5, 0.25], ["Nb", "2a", 0, 0, 0], ["I", "8h", 0.2425, 0.2425, 0], ["F", "4e", 0, 0, 0.1874]], "relaxed_in": "r²SCAN+rVV10", "starting_structure": "a calculated one, made by putting other elements into a structure from the Materials Project or the Crystallography Open Database and relaxing it with the learned potential PET-OMat"}, "values": {"band_gap_eV": 2.7, "gap_type": "indirect, but nearly direct", "least_direct_gap_eV": 2.73, "band_gap_with_spin_orbit_eV": null, "sizes_of_the_largest_moments_within_atomic_spheres_μB": {"Nb": 0.4}}, "ground_state": {"method": "r²SCAN+rVV10", "program": "dft", "energy_above_hull_meV_per_atom": 20, "band_gap_eV": 1.6, "band_gap_with_spin_orbit_eV": 1.57, "magnetic_order": "antiferromagnetic"}, "notes_on_the_results": {"notes": ["HSE06 with spin–orbit coupling isn't set up here for magnets. The change that the coupling makes in r²SCAN+rVV10 would leave a gap of 2.67 eV, but what it does to this partly filled shell there needn't hold in HSE06."]}, "run_times": {"this_property": ["HSE06 single point with band energies (18 atoms, 16 k-points, bands at 3 k-points, spin-polarised): 54 s on 32 vCPUs (AMD EPYC)."]}}